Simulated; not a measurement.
{"formula": "V3Ir", "space_group": "Pm-3n", "property": "vacancy", "of": {"defect": "V vacancy", "charge": 0}, "method": {"name": "r²SCAN supercell, relaxed in a fixed cell", "program": "dft", "known_error": "In 25 pure metals the vacancy's energy was 0.3 eV from the measured one on average and up to 1.1 eV off; no alloy or metallic compound was checked, and of magnetic compounds only two oxides, whose O vacancies were 0.3 and 0.9 eV too high."}, "notes": ["It is in a supercell of 64 atoms that repeats every 9.5 Å.", "In the compound the chemical potential of V is at most its element's, and wherever it is lower, the vacancy costs less by as much.", "The values leave out spin–orbit coupling."], "caution": "The crystal's structure or ground state is in some doubt; see the notes after the results.", "structure": {"cell": {"a": 4.756}, "sites": [["V", "6c", 0.25, 0, 0.5], ["Ir", "2a", 0, 0, 0]], "relaxed_in": "r²SCAN", "starting_structure": "a measured one from the Crystallography Open Database"}, "values": {"formation_energy_with_its_atom_put_in_its_element_eV": 3.4, "the_same_with_no_atom_moved_eV": 3.5, "element_as": "bcc V (space group Im-3m)", "change_of_net_moment_muB": 0.0}, "ground_state": {"method": "r²SCAN", "program": "dft", "energy_above_hull_meV_per_atom": 0, "magnetic_order": "none"}, "notes_on_the_results": {"notes": ["Relaxing moves the nearest atoms: 2 V by 0.08 Å inwards on average; 4 Ir by under 0.01 Å on average.", "A learned potential (PET-OMat) gave DFT its first guess, and found no other low minimum by pushing the atoms around this vacancy.", "The remaining notes are on the crystal's structure and ground state.", "Learned potentials relaxed some other structures of this formula and put them higher, and DFT didn't calculate them, so one may still be lower."]}, "run_times": {"this_property": ["The learned potential PET-OMat, relaxations of a supercell with a vacancy (63 atoms, 1 defect position): 29 s on 16 vCPUs (AMD EPYC).", "r²SCAN relaxation in a fixed cell, 2 runs (3×3×3 k-mesh): 3.8 min (63 atoms, 5 steps) and 8.4 min (64 atoms, 3 steps) on 16 vCPUs.", "r²SCAN single point, 4 runs (63 atoms): from 61 s (3×3×3 k-mesh) to 9.5 min (256 k-points) on 16 vCPUs, summing to 26 min.", "r²SCAN single point, 2 runs (8 atoms): 5 s (6×6×6 k-mesh) and 15 s (2,048 k-points) on 4 vCPUs (Intel Xeon).", "Together these used 10 vCPU-hours.", "Its runs, timed or not, include those on the perfect crystal, but not any shared ones behind its element's energy."]}}